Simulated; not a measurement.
{"formula": "Sc6BiP2S3", "space_group": "C2/m", "property": "electric field gradients and quadrupole couplings", "method": {"name": "r²SCAN", "program": "dft", "known_error": "In our tests on 74 crystals, 83 quadrupole couplings of various elements lay typically 10% from the measured ones, and within 25% four times in five, though small ones can be far off."}, "notes": ["The gradients are for atoms at rest. Vzz is the tensor's principal value of largest size. A coupling is the size of eQVzz/h, for the isotope's tabulated quadrupole moment Q (Stone, IAEA, INDC(NDS)-0833, 2021, and for Bi arXiv:2503.19488). A site's number counts its element's sites in the structure's order. The gradients are calculated with harder PAW data than usual, which can change the gradients at elements other than Bi by about a tenth.", "Spin–orbit coupling is left out, which can move the gradients at and beside Bi. In our tests it moved some heavy elements' by next to nothing, and Bi's in Bi₂Se₃ by over half."], "caution": "Some of these results are doubtful; see the notes after them.", "structure": {"cell": {"a": 16.592, "b": 3.79, "c": 7.687, "beta": 102.95}, "sites": [["Sc", "4i", 0.171, 0, 0.5782], ["Sc", "4i", 0.177, 0, 0.1046], ["Sc", "4i", 0.4951, 0, 0.7204], ["Bi", "2a", 0, 0, 0], ["P", "4i", 0.3321, 0, 0.6631], ["S", "2c", 0, 0, 0.5], ["S", "4i", 0.3358, 0, 0.167]], "relaxed_in": "r²SCAN", "starting_structure": "a calculated one from the Alexandria database"}, "values": {"sites": {"Sc1": {"Vzz_1e21_V_per_m2": 0.35, "asymmetry": 0.71, "isotope": "45Sc", "quadrupole_coupling_size_MHz": 1.89, "highest_NQR_line_MHz": 0.383}, "Sc2": {"Vzz_1e21_V_per_m2": -1.28, "asymmetry": 0.36, "isotope": "45Sc", "quadrupole_coupling_size_MHz": 6.81, "highest_NQR_line_MHz": 1.44}, "Sc3": {"Vzz_1e21_V_per_m2": 1.32, "asymmetry": 0.29, "isotope": "45Sc", "quadrupole_coupling_size_MHz": 7.04, "highest_NQR_line_MHz": 1.5}, "Bi": {"Vzz_1e21_V_per_m2": 10.6, "asymmetry": 0.3, "Vzz_axis": "along b", "isotope": "209Bi", "quadrupole_coupling_size_MHz": 108, "highest_NQR_line_MHz": 17.9}, "P": {"Vzz_1e21_V_per_m2": 0.35, "asymmetry": 0.39}, "S1": {"Vzz_1e21_V_per_m2": -1.93, "asymmetry": 0.99, "isotope": "33S", "quadrupole_coupling_size_MHz": 3.24, "highest_NQR_line_MHz": 1.87}, "S2": {"Vzz_1e21_V_per_m2": -1.56, "asymmetry": 0.51, "isotope": "33S", "quadrupole_coupling_size_MHz": 2.62, "highest_NQR_line_MHz": 1.37}}}, "ground_state": {"method": "r²SCAN", "program": "dft", "energy_above_hull_meV_per_atom": 75, "magnetic_order": "none"}, "notes_on_the_results": {"notes": ["By Löwdin's projections, Bi's p orbital along the axis of Vzz holds 1.29 electrons, and the two across it 1.36 each on average. These counts move charge from anions to cations, so they compare only between sites with like neighbours, and to about 0.03 electron. In our tests an imbalance of under 0.2 electron followed the gradient poorly.", "At Sc1, Sc2, Sc3, P, S1 and S2, a coarser mesh of k-points may change the gradient by up to a quarter, or by 0.04 × 10²¹ V/m² where it is small.", "Where the asymmetry is near 1, Vzz's sign and axis say little."]}, "run_times": {"this_property": ["r²SCAN single point with electric field gradients, 2 runs (12 atoms, 800 eV cutoff): 32 s (450 k-points) and 48 s (972 k-points) on 16 vCPUs (AMD EPYC).", "r²SCAN single point (12 atoms, 450 k-points): 16 s on 16 vCPUs (AMD EPYC).", "Together these used 26 vCPU-minutes."]}}